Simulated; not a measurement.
{"formula": "K2ZrI4Cl2", "space_group": "C2/m", "property": "band gap", "method": {"name": "HSE06, without phonons or spin–orbit coupling, but for the values that name the coupling", "program": "dft", "known_error": "In our tests on 150 semiconductors to which it gave 1 to 4 eV, HSE06 missed the measured gap by 0.3 eV on average, and was up to about 1 eV too narrow in ionic ones."}, "notes": ["The change that spin–orbit coupling makes to the gap is from HSE06 made self-consistent with it.", "In our tests on 16 gaps under 4 eV, HSE06 with the coupling was 0.2 eV narrower than measured on average, and it can be 1 eV narrower in an ionic crystal.", "Coordinates of k are in the reciprocal axes of the conventional cell."], "structure": {"cell": {"a": 12.801, "b": 8.094, "c": 8.051, "beta": 129.01}, "sites": [["K", "4i", 0.2501, 0, 0.7927], ["Zr", "2a", 0, 0, 0], ["I", "8j", 0.0366, 0.2507, 0.2858], ["Cl", "4i", 0.2411, 0, 0.1828]], "relaxed_in": "r²SCAN+rVV10", "starting_structure": "a calculated one from the Alexandria database"}, "values": {"band_gap_eV": 2.62, "gap_type": "direct", "valence_top_at": "Γ", "conduction_bottom_at": "Γ", "least_direct_gap_eV": 2.62, "band_gap_with_spin_orbit_eV": 2.55, "least_direct_gap_with_spin_orbit_eV": 2.55}, "ground_state": {"method": "r²SCAN+rVV10", "program": "dft", "energy_above_hull_meV_per_atom": 17, "band_gap_eV": 2.02, "band_gap_with_spin_orbit_eV": 1.95, "magnetic_order": "none"}, "notes_on_the_results": {"notes": ["The conduction bands are as low at the zone-boundary point k = (1, 0, 0), to within 0.01 eV."]}, "run_times": {"this_property": ["HSE06 single point with band energies, 2 runs (9 atoms): 11 s (3×3×3 k-mesh, bands at 6 k-points) and 11 s (16 k-points, bands at 1 k-point) on 16 vCPUs.", "HSE06+SOC single point with band energies (9 atoms, 16 k-points, bands at 1 k-point): 32 s on 16 vCPUs (AMD EPYC).", "Together these used 14 vCPU-minutes."]}}